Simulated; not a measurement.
{"formula": "Gd2Si2O7", "space_group": "Pnma", "property": "core-level binding energy in X-ray photoemission", "of": {"line": "Si 2p3/2"}, "method": {"name": "HSE06 without the valence electrons' spin–orbit coupling, with a core electron taken out of one atom in a supercell of 88 atoms, and the valence electrons relaxed (ΔSCF)", "program": "dft", "known_error": "In our tests without moments, this calculation in HSE06 missed 25 measured lines of B to Ti by 0.45 eV on average, mostly on the low side."}, "notes": ["The spins were started in the crystal's antiferromagnetic order.", "Counted from the valence band's top, an energy tells as much of that top as of the atom's charge, and a spectrum that is counted from the Fermi level would lie higher.", "The sites of Si are numbered as the structure lists them, and a value without a site is the mean over its atoms.", "The energies are the calculation's own, with no measured line to set their scale. In the supercell, the DFT code's search for a lower state of the electrons was off. Satellites, vibrations and surfaces are left out.", "The remaining notes are on the crystal's structure and ground state.", "The gap in r²SCAN is typically 20 to 30% too narrow, by our tests.", "r²SCAN can choose the wrong magnetic order, or give one to a crystal that really has none."], "caution": "The crystal's structure or ground state is in some doubt; see the notes after the results.", "values": {"binding_energy_from_the_valence_band_top_eV": 98.24, "binding_energy_from_the_valence_band_top_by_site_eV": {"Si1": 98.19, "Si2": 98.3}, "counted_from": "the valence band's top"}, "structure": {"cell": {"a": 13.864, "b": 8.29, "c": 5.066}, "sites": [["Gd", "8d", 0.1255, 0.0082, 0.1617], ["Si", "4c", 0.18, 0.25, 0.6233], ["Si", "4c", 0.461, 0.25, 0.1237], ["O", "4c", 0.0796, 0.25, 0.442], ["O", "4c", 0.1546, 0.25, 0.9328], ["O", "4c", 0.4011, 0.25, 0.8503], ["O", "8d", 0.0471, 0.584, 0.7891], ["O", "8d", 0.2317, 0.0883, 0.5162]], "relaxed_in": "r²SCAN", "starting_structure": "a measured one from the Crystallography Open Database"}, "ground_state": {"method": "r²SCAN", "program": "dft", "energy_above_hull_meV_per_atom": 0, "magnetic_order": "antiferromagnetic", "kind_of_order_is_decided_in_this_method": false}, "notes_on_the_results": {"notes": ["The same calculation in plain r²SCAN gives a mean of 100.78 eV. Part of that difference is the core's own, and alike in all of the element's crystals.", "The hole leaves the supercell charged. The DFT code adds 0.52 eV for its periodic images, with the electrons' permittivity of 3.5 that it gives in PBEsol.", "The remaining notes are on the crystal's structure and ground state.", "The crystal's relaxation began in space group Pna2_1 with 44 atoms in the primitive cell, and ended within 0.03 Å of the higher symmetry of space group Pnma.", "The magnetic order is undecided, since the lowest states are too close to rank with confidence."]}, "run_times": {"this_property": ["HSE06 single point (44 atoms, 8 k-points, spin-polarised): 59 s on 16 vCPUs (AMD EPYC).", "PBEsol DFPT permittivity and Born charges with their ground state (44 atoms, 24 k-points, spin-polarised): 12 min on 16 vCPUs (AMD EPYC).", "pydefect, image-charge correction: 1 s on 4 vCPUs (AMD EPYC).", "HSE06 ΔSCF core-level binding energy from a ground state and a core-hole run, 2 runs (88 atoms, 4 k-points, spin-polarised): 65 to 66 min each on 32 vCPUs (AMD EPYC).", "r²SCAN single point (44 atoms, 8 k-points, spin-polarised): 32 s on 4 vCPUs (AMD EPYC).", "r²SCAN ΔSCF core-level binding energy from a ground state and a core-hole run, 2 runs (88 atoms, 4 k-points, spin-polarised): 2.2 to 2.9 min each on 16 vCPUs (AMD EPYC).", "Together these used 74 vCPU-hours."]}}